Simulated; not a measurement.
{"formula": "NiPt12O16", "space_group": "P-1", "property": "electric field gradients and quadrupole couplings", "method": {"name": "r²SCAN+U (U = 2.4 eV on Ni)", "program": "our DFT code", "known_error": "In our tests on 74 crystals, none a known magnet or with a U, 83 quadrupole couplings lay typically 10% from the measured ones, but small ones can be far off, and in four salts with nearly degenerate d orbitals Fe's Mössbauer splittings were mostly 1.6 to 3 times too large."}, "notes": ["The gradients are for atoms at rest. Vzz is the tensor's principal value of largest size. A coupling is the size of eQVzz/h, for the isotope's tabulated quadrupole moment Q (Stone, IAEA, INDC(NDS)-0833, 2021). A site's number counts its element's sites in the structure's order.", "Spin–orbit coupling is left out, which can move the gradients at and beside Pt. In our tests it moved some heavy elements' by next to nothing, and Bi's in Bi₂Se₃ by over half.", "The gradient at Ni is less sure than the known error says. In our repeats of gradients over 0.3 × 10²¹ V/m² that passed our other checks, our DFT code's and VASP's sizes differed by over a quarter at 17 of 48 sites of Ni and 12 of 44 of Ir, against 4% of all others.", "The gradients are those of the magnetic state, whose order, uneven filling of the orbitals or slight distortion can give a site a gradient or an asymmetry that the structure's symmetry forbids. Where it makes a site's atoms differ, the largest is given. An NQR line leaves out the hyperfine field of that order, which would split it.", "The remaining notes are on the crystal's structure and ground state.", "r²SCAN+U can choose the wrong magnetic order, or give one to a crystal that really has none.", "With a U, an order of the d orbitals can distort a crystal far more than it really does."], "caution": "Some of these results are doubtful; see the notes after them.", "values": {"sites": {"Ni": {"Vzz_1e21_V_per_m2": -1.14, "asymmetry": 0.56, "isotope": "61Ni", "quadrupole_coupling_size_MHz": 4.47, "highest_NQR_line_MHz": 2.35}, "Pt1": {"Vzz_1e21_V_per_m2": null}, "Pt2": {"Vzz_1e21_V_per_m2": null}, "Pt3": {"Vzz_1e21_V_per_m2": null}, "Pt4": {"Vzz_1e21_V_per_m2": null}, "Pt5": {"Vzz_1e21_V_per_m2": null}, "Pt6": {"Vzz_1e21_V_per_m2": null}, "O1": {"Vzz_1e21_V_per_m2": -9.94, "asymmetry": 0.17, "Vzz_axis": "towards a neighbouring Ni", "isotope": "17O", "quadrupole_coupling_size_MHz": 6.15, "highest_NQR_line_MHz": 1.83}, "O2": {"Vzz_1e21_V_per_m2": -9.75, "asymmetry": 0.22, "Vzz_axis": "towards a neighbouring Ni", "isotope": "17O", "quadrupole_coupling_size_MHz": 6.03, "highest_NQR_line_MHz": 1.79}, "O3": {"Vzz_1e21_V_per_m2": -9.74, "asymmetry": 0.05, "Vzz_axis": "towards a neighbouring Ni", "isotope": "17O", "quadrupole_coupling_size_MHz": 6.03, "highest_NQR_line_MHz": 1.81}, "O4": {"Vzz_1e21_V_per_m2": -16.9, "asymmetry": 0.06, "Vzz_axis": "at 89° to its shortest bond (to Pt)", "isotope": "17O", "quadrupole_coupling_size_MHz": 10.5, "highest_NQR_line_MHz": 3.14}, "O5": {"Vzz_1e21_V_per_m2": -16.9, "asymmetry": 0.02, "Vzz_axis": "at 87° to its shortest bond (to Pt)", "isotope": "17O", "quadrupole_coupling_size_MHz": 10.4, "highest_NQR_line_MHz": 3.13}, "O6": {"Vzz_1e21_V_per_m2": -17.7, "asymmetry": 0.12, "Vzz_axis": "at 89° to its shortest bond (to Pt)", "isotope": "17O", "quadrupole_coupling_size_MHz": 10.9, "highest_NQR_line_MHz": 3.28}, "O7": {"Vzz_1e21_V_per_m2": -16.6, "asymmetry": 0.06, "Vzz_axis": "at 85° to its shortest bond (to Pt)", "isotope": "17O", "quadrupole_coupling_size_MHz": 10.3, "highest_NQR_line_MHz": 3.09}, "O8": {"Vzz_1e21_V_per_m2": -15.9, "asymmetry": 0.05, "Vzz_axis": "at 83° to its shortest bond (to Pt)", "isotope": "17O", "quadrupole_coupling_size_MHz": 9.82, "highest_NQR_line_MHz": 2.94}}}, "structure": {"cell": {"a": 5.609, "b": 5.639, "c": 11.213, "alpha": 89.55, "beta": 89.46, "gamma": 89.49}, "sites": [["Ni", "1a", 0, 0, 0], ["Pt", "2i", 0.0041, 0.4998, 0.6256], ["Pt", "2i", 0.0108, 0.5145, 0.1251], ["Pt", "2i", 0.2459, 0.9981, 0.7512], ["Pt", "2i", 0.253, 0.0144, 0.2567], ["Pt", "2i", 0.4917, 0.7493, 0.9954], ["Pt", "2i", 0.495, 0.7494, 0.4968], ["O", "2i", 0.2049, 0.7656, 0.8871], ["O", "2i", 0.228, 0.2208, 0.8953], ["O", "2i", 0.2277, 0.7978, 0.1156], ["O", "2i", 0.2405, 0.7526, 0.3757], ["O", "2i", 0.2433, 0.2461, 0.3867], ["O", "2i", 0.2498, 0.753, 0.6255], ["O", "2i", 0.2695, 0.2637, 0.6355], ["O", "2i", 0.2804, 0.2857, 0.1413]], "relaxed_in": "r²SCAN+U (U = 2.4 eV on Ni)", "starting_structure": "a calculated one from the Alexandria database"}, "ground_state": {"method": "r²SCAN+U", "program": "our DFT code", "energy_above_hull_meV_per_atom": 0, "magnetic_order": "ferromagnetic", "kind_of_order_is_decided_in_this_method": false}, "notes_on_the_results": {"notes": ["In 10²¹ V/m², Vzz comes out as +15.7 (asymmetry 0.06) at Pt1, +14.4 (asymmetry 0.36) at Pt2, +13.6 (asymmetry 0.53) at Pt3, +17.0 (asymmetry 0.04) at Pt4, +9.56 (asymmetry 0.66) at Pt5 and +17.7 (asymmetry 0.10) at Pt6. That isn't given as a value, since it's what is left of large parts that cancel, on which our codes have disagreed.", "By Löwdin's projections, O4's p orbital along the axis of Vzz holds 1.89 electrons, and the two across it 1.52 each on average; O5's p orbital along the axis of Vzz holds 1.89 electrons, and the two across it 1.52 each on average; O6's p orbital along the axis of Vzz holds 1.90 electrons, and the two across it 1.52 each on average. These counts move charge from anions to cations, so they compare only between sites with like neighbours, and to about 0.03 electron. In our tests such counts followed large changes of a gradient, but not always those of about 10%.", "At Ni, a coarser mesh of k-points may change the gradient by up to a quarter, or by 0.04 × 10²¹ V/m² where it is small.", "The remaining notes are on the crystal's structure and ground state.", "The crystal's relaxation moved far from the starting structure.", "The crystal's relaxation began in space group Pmmm with 29 atoms in the primitive cell, and didn't keep that symmetry.", "The magnetic order is undecided, since the lowest states are too close to rank with confidence.", "The electrons with a U may settle in several states, and this is the lowest that a search found in this cell.", "The crystal comes out as a metal with its U, which suits insulators: a U favours moments, and an order of charges or orbitals that would open a gap can be missed."]}, "run_times": {"this_property": ["Our DFT code, r²SCAN+U single point with electric field gradients (29 atoms, 288 k-points, spin-polarised): 9.6 min on 16 vCPUs (Intel Xeon).", "Our DFT code, r²SCAN+U single point with electric field gradients (29 atoms, 144 k-points, spin-polarised): 18 min on 32 vCPUs (Intel Xeon).", "Our DFT code, r²SCAN+U single point (29 atoms, 288 k-points, spin-polarised): 11 min on 16 vCPUs (Intel Xeon).", "Together these used 15 vCPU-hours."]}}